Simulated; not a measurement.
{"formula": "TlIn2IO8", "space_group": "Cmmm", "property": "Bader charges", "method": {"name": "r²SCAN, with Bader's analysis of the density", "program": "our DFT code", "known_error": "In our tests on over 100 crystals, our DFT code's and VASP's mean charges of an element differed by 0.01 e in the median, and by about 0.3 e at most, in perchlorates, where our DFT code's match a calculation with all the electrons."}, "notes": ["A Bader charge is not an oxidation state: in a salt it's usually smaller, and in an alloy it also counts how the atoms share the space.", "Our own script averages the atoms' charges, and gives any maximum of the density on a bond between two like atoms of a non-metal or metalloid to those atoms.", "The values leave out spin–orbit coupling.", "The remaining notes are on the crystal's structure and ground state.", "The gap of an oxide of Zn, Cd, In or tetravalent Sn in r²SCAN is often half the real one."], "values": {"mean_charges_e": {"Tl": 1.69, "In": 2.06, "I": 3.68, "O": -1.19}, "mean_basin_volumes_Å3": {"Tl": 16.0, "In": 11.8, "I": 8.4, "O": 13.3}}, "structure": {"cell": {"a": 6.629, "b": 6.887, "c": 6.774}, "sites": [["Tl", "2a", 0, 0, 0], ["In", "4l", 0, 0.5, 0.2526], ["I", "2d", 0, 0, 0.5], ["O", "4g", 0.3096, 0, 0], ["O", "4h", 0.2865, 0, 0.5], ["O", "8n", 0, 0.1858, 0.2968]], "relaxed_in": "r²SCAN", "starting_structure": "a calculated one from the Alexandria database"}, "ground_state": {"method": "r²SCAN", "program": "our DFT code", "energy_above_hull_meV_per_atom": 5, "magnetic_order": "none"}, "run_times": {"this_property": ["Our DFT code, r²SCAN single point with Bader charges (12 atoms, 256 k-points): 24 s on 4 vCPUs (Intel Xeon)."]}}